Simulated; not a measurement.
{"formula": "SmIr2Ge2", "space_group": "P4/nmm", "property": "orbital make-up of the electronic states", "method": {"name": "r²SCAN, with Löwdin's projections of the states", "program": "our DFT code", "known_error": "In our tests on 61 crystals, our DFT code and VASP agreed within 0.05 eV on a centre and 1 point on a share nine times in ten, but another choice of orbitals often changes a share by 10 to 60% of itself, and typically moves a centre by 0.1 eV, or by 0.3 for an early metal's d and 0.7 for a metal's p."}, "notes": ["Our DFT code projects the states on free atoms' orbitals, made orthogonal by Löwdin's method, and our own script averages over energy, so counts and shares are approximate.", "A shell's centre is the mean energy of the middle 80% of its filled states, over all its element's atoms, and its marks are the means around their 10% and 90% points. Its count includes its share of the bonds, so a formally empty shell has one too.", "Energies are from the Fermi level, and states are counted down to −12 eV, or −17 for Sm 5d, Ge 4s and Ge 4p. A shell may have gaps between its marks, so its centre is a mean and needn't be a level. Weight in a distant band can pull a mark far out, and the centre too.", "Densities of states are of both spins, and are converged to about 5%, except beside narrow peaks and in dips. Those at the Fermi level are averaged over about 0.1 eV, so beside a steep edge they take in its tail.", "The rest of the states lies in shells that aren't named, such as most elements' outer s, or in no orbital, as between the atoms. Most metals' empty p shells aren't projected on, so their neighbours' counts and shares take in part of that weight.", "The d shell of Sm is wide enough to take in part of the neighbours' states, so its weight in the filled states and at the Fermi level can be too high.", "These states are calculated without spin–orbit coupling, which would split Ir 5d.", "The remaining notes are on the crystal's structure and ground state.", "Sm is calculated as trivalent, with its 4f electrons held in the core, so their moment and levels are left out. Its PAW file is pslibrary's, regenerated with an added f projector that was set by agreement with VASP.", "The ground state's values with spin–orbit coupling are our DFT code's without it, plus the changes that VASP finds in r²SCAN, since our DFT code can't add it with our PAW files that hold 4f electrons in the core."], "values": {"filled_shells": {"Sm 5d": {"electrons_per_atom": 2.1, "centre_eV": -2.79, "lower_mark_eV": -8.1, "upper_mark_eV": -0.3}, "Ir 5d": {"electrons_per_atom": 8.1, "centre_eV": -3.09, "lower_mark_eV": -5.5, "upper_mark_eV": -1.3}, "Ge 4s": {"electrons_per_atom": 1.3, "centre_eV": -9.6, "lower_mark_eV": -11.3, "upper_mark_eV": -4.3}, "Ge 4p": {"electrons_per_atom": 2.8, "centre_eV": -4.1, "lower_mark_eV": -6.7, "upper_mark_eV": -0.8}}, "states_at_the_fermi_level_per_eV_per_atom": 0.47, "mean_states_per_eV_per_atom_in_ranges_from_the_fermi_level": {"−1.5 to 0 eV": 0.52, "−0.3 to 0 eV": 0.53, "0 to 0.3 eV": 0.38, "0 to 1.5 eV": 0.41}, "shares_at_the_fermi_level_percent": {"Ir 5d": 36, "Sm 5d": 27, "Ge 4p": 27, "Ge 4s": 3, "the rest": 7}, "states_at_the_fermi_level_per_eV_per_atom_of_its_element": {"Sm 5d": 0.64, "Ir 5d": 0.42, "Ge 4s": 0.039, "Ge 4p": 0.32}}, "structure": {"origin_choice": 2, "cell": {"a": 4.233, "c": 10.055}, "sites": [["Sm", "2c", 0.25, 0.25, 0.2545], ["Ir", "2a", 0.75, 0.25, 0], ["Ir", "2c", 0.25, 0.25, 0.6277], ["Ge", "2b", 0.75, 0.25, 0.5], ["Ge", "2c", 0.25, 0.25, 0.8686]], "relaxed_in": "r²SCAN", "starting_structure": "a calculated one from the Materials Project"}, "ground_state": {"method": "r²SCAN", "program": "our DFT code", "energy_above_hull_meV_per_atom": 0, "magnetic_order_without_4f_moments": "none"}, "notes_on_the_results": {"notes": ["Within 1.5 eV of the Fermi level the density of states, per eV and atom and averaged over about 0.1 eV, is highest (0.56) at −1.20 eV. Within 1.5 eV of the Fermi level it is lowest (0.32) at +0.40 eV."]}, "run_times": {"this_property": ["Our DFT code, r²SCAN single point with density of states (10 atoms, 324 k-points, 1,792-point k-mesh for the density of states): 15 s on 16 vCPUs (AMD EPYC)."]}}